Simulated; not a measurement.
{"formula": "Zn2Cr2O7", "space_group": "C2/c", "property": "a calculation that gave no result", "of": {"calculation": "the phonons' Boltzmann equation", "settings": {"functional": "r2SCAN+U", "temperature": 300, "grain": 100}}, "method": {"name": "the phonons' Boltzmann equation, for the crystal as relaxed in r²SCAN+U (U = 1 eV on Cr)", "program": "dft"}, "notes": ["The remaining notes are on the crystal's structure and ground state.", "r²SCAN+U can choose the wrong magnetic order, or give one to a crystal that really has none."], "caution": "The crystal's structure or ground state is in some doubt; see the notes after the results.", "structure": {"cell": {"a": 7.151, "b": 8.328, "c": 9.899, "beta": 109.38}, "sites": [["Zn", "8f", 0.044, 0.1786, 0.484], ["Cr", "8f", 0.2079, 0.5026, 0.7041], ["O", "4e", 0, 0.5419, 0.25], ["O", "8f", 0.0989, 0.0143, 0.6382], ["O", "8f", 0.1669, 0.3311, 0.1091], ["O", "8f", 0.2382, 0.3431, 0.6049]], "relaxed_in": "r²SCAN+U (U = 1 eV on Cr)", "starting_structure": "a calculated one from the Alexandria database"}, "ground_state": {"method": "r²SCAN+U", "program": "dft", "energy_above_hull_meV_per_atom": 108, "magnetic_order": "ferromagnetic"}, "notes_on_the_results": {"notes": ["The conductivity isn't settled, since in 1 of the first 2 pairs of displaced supercells the electrons settled with other magnetic moments than the crystal's at rest. The supercells have other k-points and another smearing than the ground state, which can change a metal's moments too.", "The remaining notes are on the crystal's structure and ground state.", "The crystal comes out as a metal with its U, which suits insulators: a U favours moments, and an order of charges or orbitals that would open a gap can be missed."]}, "run_times": {"this_calculation": ["Drawing of randomly displaced supercells: 3 s on 4 vCPUs (Intel Xeon).", "r²SCAN+U single point, 4 runs (spin-polarised): from 74 s (66 atoms, 24 k-points) to 4.0 min (110 atoms, 18 k-points) on 16 vCPUs (Intel Xeon), summing to 11 min.", "Together these used 2.9 vCPU-hours."]}}